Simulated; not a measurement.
{"material": "amorphous Si₆₆Al₁₆La₉Mg₉ oxynitride with 26% N", "family": "silicate glasses and oxynitrides", "design": {"base": "Si", "second": "La", "second_percent": 9, "third": "Mg", "third_percent": 9, "fourth": "Al", "fourth_percent": 16, "nitrogen": 26}, "nominal_atomic_percent": {"Al": 6.2, "La": 3.49, "Mg": 3.49, "N": 15.92, "O": 45.31, "Si": 25.58}, "method": "One cell of this glass, which learned potentials quenched from the melt and DFT then relaxed. One cell's values scatter about the glass's. Springs kept the hot anions from pairing. So fast a quench leaves more disorder than a real glass has, and the composition may really crystallise or unmix. VASP then calculated the cells in r²SCAN+rVV10 at one k-point, without spin. A cell counts as relaxed if no force is over 0.15 eV/Å. A learned potential proposes how the ions follow a strain or a field, and directions in which it slides are pinned. That can leave one cell's modulus a fifth too high. The moduli are Voigt's averages, an upper bound. Neighbours are counted within 1.32 times the cation's usual distance to its three nearest anions, and their means are over the cations. The mean bond length averages each kind of bond's median. The formation energy is from the elements' crystals and molecules, whose runs had their own cutoff and k-meshes, with no correction. ε∞ and the Born charges are plain r²SCAN's. The spectrum is VASP's r²SCAN+U, with a U of 3 eV on La's 4f shell, in Dudarev's form. It is of independent electrons on a 2×2×2 mesh, with the empty bands raised by HSE06's shift from r²SCAN+U's levels. Tauc's line is fitted where α is 30,000 to 200,000 per cm, and no gap is given where it ends well below the cells' lowest transitions. The index is at 633 nm, from ε∞ in a finite field, with that spectrum's dispersion.", "check_against_measurements": {"summary": "Against measurements on dense films and bulk glasses of oxides and oxynitrides, this method's mean error, and its root-mean-square error in a change, were: density 1% low and 5% (45 cases); Young's modulus 18% low and 21% (29 cases); index 1% high and 3% (34 cases); dielectric constant κ 3% low and 37% (76 cases); Tauc gap 13% low and 23% (31 cases, and 1 with no value). Over amorphous materials of all sorts, they were 1% high and 2% for 50 bond lengths, and 1% high and 13% for 53 coordination numbers. No formation energy or thermal conductivity was compared. Those cases had no U on La, so the Tauc gap and the index with it haven't been compared with measurements.", "properties": {"density": {"bar": "met", "least_change_taken_as_resolved": "12%"}, "Young's modulus": {"bar": "missed, with an error in a change of 21% (23% among films), against a bar of 11% and 64% for predicting no change", "least_change_taken_as_resolved": "26%"}, "refractive index": {"bar": "missed, with an error in a change of 4.1% among films, against a bar of 3.5% and 19% for predicting no change", "least_change_taken_as_resolved": "7%"}, "dielectric constant κ": {"bar": "missed, with an error in a change of 37% (45% among films), against a bar of 15% and 90% for predicting no change", "least_change_taken_as_resolved": "57%"}, "Tauc gap": {"bar": "missed, with an error in a change of 23%, against a bar of 9% and 39% for predicting no change", "least_change_taken_as_resolved": "26%"}, "mean bond length": {"bar": "missed, with an error in a change of 2.7% among films, against a bar of 2% and 22% for predicting no change", "least_change_taken_as_resolved": "4%"}, "mean coordination number": {"bar": "missed, with an error in a change of 13% (15% among films), against a bar of 10% and 69% for predicting no change", "least_change_taken_as_resolved": "17%"}}}, "atoms_in_the_cell": {"Al": 6, "La": 4, "Mg": 3, "N": 16, "O": 46, "Si": 26}, "density_g_per_cm3": 3.226, "youngs_modulus_gpa": 115.227, "mean_coordination": 4.282, "mean_bond_length_angstrom": 1.858, "formation_energy_ev_per_atom": -2.575, "static_dielectric_constant": 8.158, "refractive_index": 1.735, "tauc_gap_ev": 5.369, "bulk_modulus_gpa": 77.442, "shear_modulus_gpa": 46.016, "electronic_dielectric_constant": 2.953, "hse06_gap_between_levels_at_gamma_ev": 4.972, "failures": [], "structure_from_the_learned_potential": {"cubic_cell_side_angstrom": 10.881, "positions_angstrom": {"Al": [[1.038, 0.237, 7.781], [1.728, 8.693, 3.653], [10.49, 4.312, 4.754], [5.432, 7.055, 6.409], [1.308, 5.854, 3.654], [3.736, 7.402, 9.015]], "La": [[9.801, 10.008, 5.409], [4.088, 9.862, 6.15], [6.813, 1.025, 7.709], [10.715, 8.22, 1.173]], "Mg": [[9.012, 6.951, 5.343], [0.358, 3.773, 1.356], [4.063, 4.575, 5.047]], "N": [[10.547, 2.068, 0.399], [0.34, 3.922, 6.487], [1.657, 4.975, 8.982], [7.102, 4.73, 8.224], [3.732, 7.315, 7.145], [1.907, 7.194, 2.505], [8.061, 1.06, 10.118], [6.452, 7.299, 1.037], [2.99, 2.9, 5.221], [9.476, 8.017, 7.152], [0.941, 4.053, 3.395], [2.797, 2.565, 8.189], [0.416, 7.552, 9.608], [3.061, 2.954, 10.691], [0.944, 6.688, 7.032], [9.484, 2.765, 4.975]], "O": [[8.24, 5.266, 5.731], [3.484, 9.052, 9.481], [5.52, 2.61, 1.348], [0.712, 9.449, 7.569], [8.07, 0.77, 5.676], [0.636, 5.525, 0.619], [7.991, 7.292, 9.503], [1.569, 1.467, 3.253], [6.166, 9.358, 2.726], [5.679, 9.742, 0.055], [4.216, 0.684, 9.767], [2.333, 0.568, 6.655], [5.51, 10.028, 8.218], [5.565, 5.3, 6.056], [8.068, 8.577, 4.527], [5.349, 6.82, 9.268], [6.588, 4.729, 2.428], [3.347, 3.341, 2.615], [9.064, 6.808, 1.039], [4.725, 1.381, 6.725], [0.047, 9.173, 3.537], [3.514, 0.984, 1.531], [6.957, 2.371, 3.64], [4.439, 4.538, 8.837], [6.011, 10.253, 5.166], [9.924, 5.271, 8.389], [8.983, 2.901, 7.752], [6.164, 4.891, 10.801], [2.149, 8.409, 5.314], [2.773, 10.034, 3.298], [8.316, 9.193, 0.363], [1.499, 0.711, 9.561], [8.194, 2.728, 1.489], [4.31, 5.825, 1.72], [6.841, 7.743, 7.15], [8.152, 9.742, 8.649], [8.758, 3.761, 10.191], [2.594, 5.887, 4.988], [4.014, 8.397, 1.437], [10.618, 1.104, 6.999], [10.553, 6.077, 4.368], [5.434, 7.815, 4.812], [1.218, 10.718, 1.18], [10.273, 10.353, 10.3], [2.799, 6.717, 10.648], [6.902, 3.037, 6.064]], "Si": [[8.865, 2.302, 0.055], [7.932, 7.564, 0.224], [6.815, 3.107, 2.206], [3.908, 2.55, 1.302], [8.077, 8.133, 8.091], [5.828, 5.288, 9.265], [8.71, 4.244, 8.674], [10.132, 2.622, 6.588], [3.228, 1.981, 6.605], [2.287, 0.33, 2.353], [5.902, 5.71, 1.306], [8.6, 10.378, 10.11], [0.518, 5.127, 7.64], [5.592, 8.755, 1.355], [2.943, 1.613, 9.592], [3.209, 7.003, 1.42], [0.374, 0.634, 0.01], [7.882, 2.227, 4.967], [4.745, 10.022, 9.628], [1.205, 6.17, 10.159], [2.986, 3.947, 9.18], [2.169, 2.912, 3.747], [0.133, 7.944, 7.964], [2.365, 7.033, 6.174], [7.008, 4.62, 6.478], [6.493, 8.987, 4.304]]}}, "structure_relaxed_by_dft": {"cubic_cell_side_angstrom": 10.849, "positions_angstrom": {"Al": [[1.041, 0.228, 7.766], [1.741, 8.678, 3.64], [10.418, 4.308, 4.738], [5.408, 7.043, 6.362], [1.292, 5.838, 3.638], [3.715, 7.395, 8.984]], "La": [[9.781, 9.98, 5.398], [4.078, 9.861, 6.083], [6.778, 1.058, 7.748], [10.687, 8.197, 1.179]], "Mg": [[8.98, 6.937, 5.331], [0.297, 3.774, 1.385], [4.072, 4.562, 4.961]], "N": [[10.528, 2.06, 0.401], [0.335, 3.906, 6.457], [1.665, 4.971, 8.945], [7.084, 4.719, 8.198], [3.723, 7.3, 7.118], [1.905, 7.182, 2.501], [8.027, 1.053, 10.117], [6.44, 7.263, 1.037], [2.986, 2.902, 5.205], [9.446, 7.991, 7.132], [0.911, 4.039, 3.389], [2.776, 2.565, 8.167], [0.418, 7.526, 9.584], [3.072, 2.958, 10.659], [0.936, 6.668, 7.0], [9.441, 2.743, 4.963]], "O": [[8.225, 5.243, 5.705], [3.441, 9.038, 9.467], [5.51, 2.592, 1.348], [0.708, 9.419, 7.552], [8.042, 0.752, 5.72], [0.643, 5.494, 0.626], [7.971, 7.251, 9.469], [1.553, 1.457, 3.253], [6.189, 9.356, 2.678], [5.679, 9.705, 0.021], [4.227, 0.691, 9.723], [2.325, 0.566, 6.634], [5.484, 9.984, 8.163], [5.546, 5.289, 6.014], [8.043, 8.565, 4.51], [5.321, 6.805, 9.261], [6.561, 4.699, 2.451], [3.337, 3.343, 2.623], [9.047, 6.762, 1.046], [4.713, 1.396, 6.724], [0.066, 9.179, 3.512], [3.493, 0.991, 1.515], [6.922, 2.314, 3.639], [4.453, 4.501, 8.789], [5.98, 10.265, 5.092], [9.903, 5.255, 8.374], [8.954, 2.887, 7.741], [6.149, 4.861, 10.778], [2.129, 8.397, 5.299], [2.801, 10.01, 3.302], [8.304, 9.148, 0.368], [1.511, 0.699, 9.54], [8.193, 2.732, 1.513], [4.295, 5.798, 1.731], [6.812, 7.709, 7.117], [8.109, 9.712, 8.632], [8.728, 3.754, 10.177], [2.593, 5.873, 4.958], [4.013, 8.376, 1.429], [10.588, 1.096, 7.004], [10.508, 6.073, 4.35], [5.415, 7.809, 4.767], [1.217, 10.672, 1.183], [10.248, 10.317, 10.259], [2.793, 6.695, 10.621], [6.87, 3.022, 6.048]], "Si": [[8.847, 2.293, 0.071], [7.918, 7.517, 0.224], [6.799, 3.078, 2.217], [3.896, 2.558, 1.304], [8.044, 8.11, 8.061], [5.817, 5.28, 9.244], [8.685, 4.236, 8.66], [10.1, 2.604, 6.569], [3.213, 1.99, 6.588], [2.285, 0.327, 2.353], [5.886, 5.681, 1.317], [8.571, 10.34, 10.089], [0.52, 5.111, 7.606], [5.591, 8.728, 1.329], [2.948, 1.617, 9.568], [3.199, 6.984, 1.418], [0.383, 0.625, 0.008], [7.848, 2.189, 4.968], [4.724, 9.984, 9.577], [1.2, 6.144, 10.131], [2.987, 3.943, 9.151], [2.143, 2.911, 3.746], [0.13, 7.916, 7.944], [2.358, 7.018, 6.151], [6.982, 4.607, 6.454], [6.476, 8.982, 4.26]]}}, "run_times": ["melt and quench on the learned potential PET-MAD-S 1.6 (with VASP's single points, to correct its pressure), 6 runs (98 to 103 atoms): 2,810 to 8,972 s each on 4 vCPUs (AMD EPYC, Intel Xeon).", "r²SCAN+rVV10 relaxation in VASP, 6 runs (98 to 103 atoms): 260 to 1,306 s each on 16 vCPUs (AMD EPYC, Intel Xeon).", "r²SCAN response to a field in VASP, 4 runs (98 to 101 atoms): 1,227 to 3,564 s each on 16 vCPUs (AMD EPYC, Intel Xeon).", "r²SCAN+rVV10 force constants in VASP, 4 runs (98 to 101 atoms): 428 to 795 s each on 16 vCPUs (AMD EPYC, Intel Xeon).", "r²SCAN+rVV10 elastic constants in VASP, 6 runs (98 to 103 atoms): 665 to 1,796 s each on 16 vCPUs (AMD EPYC, Intel Xeon).", "HSE06 levels in VASP, 4 runs (98 to 101 atoms): 183 to 352 s each on 16 vCPUs (AMD EPYC).", "r²SCAN+U levels in VASP, 4 runs (98 to 101 atoms): 133 to 177 s each on 4 vCPUs (AMD EPYC, Intel Xeon).", "r²SCAN+U optical spectrum in VASP, 4 runs (98 to 101 atoms): 560 to 1,014 s each on 16 vCPUs (AMD EPYC)."]}